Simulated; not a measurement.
{"formula": "Sr8Cr3RuO16", "space_group": "I422", "property": "band gap and magnetic moments under pressure", "method": {"name": "r²SCAN+U (U = 1 eV on Cr), from cells of slightly less and more volume with the shape and atoms relaxed, at 0 K", "program": "dft", "known_error": "In our tests of r²SCAN on nine mostly stiff crystals without moments, the gap's dE/d ln V was on average 1.0 eV from the measured one and its dE/dP 7 meV per GPa, though a soft crystal's error per GPa can be many times that, and those tests say nothing of a magnet's slopes."}, "notes": ["The remaining notes are on the crystal's structure and ground state.", "r²SCAN+U can choose the wrong magnetic order, or give one to a crystal that really has none.", "With a U, an order of the d orbitals can distort a crystal far more than it really does."], "caution": "The crystal's structure or ground state is in some doubt; see the notes after the results.", "values": {"gap_slope_with_pressure_meV_per_GPa": -13.1, "gap_slope_with_log_volume_eV": 1.78, "least_direct_gap_slope_with_log_volume_eV": null, "log_moment_slope_with_log_volume": 0.5, "hydrostatic_bulk_modulus_GPa": 136}, "structure": {"cell": {"a": 5.433, "c": 25.07}, "sites": [["Sr", "4e", 0, 0, 0.1787], ["Sr", "4e", 0, 0, 0.3199], ["Sr", "8f", 0, 0.5, 0.0738], ["Cr", "2a", 0, 0, 0], ["Cr", "4d", 0, 0.5, 0.25], ["Ru", "2b", 0, 0, 0.5], ["O", "4e", 0, 0, 0.0807], ["O", "4e", 0, 0, 0.4197], ["O", "8f", 0, 0.5, 0.173], ["O", "8g", 0.2507, 0.2507, 0], ["O", "8j", 0.2444, 0.7444, 0.25]], "relaxed_in": "r²SCAN+U (U = 1 eV on Cr)", "starting_structure": "a guess, made by putting other elements into another crystal's structure, and relaxing or resizing it with learned potentials"}, "ground_state": {"method": "r²SCAN+U", "program": "dft", "energy_above_hull_meV_per_atom": 0, "band_gap_eV": 0.59, "magnetic_order": "ferrimagnetic"}, "notes_on_the_results": {"notes": ["With 2% less and more volume (steps of 0.02 in ln V), and the shape and atoms relaxed, in the same magnetic order, the pressure changes by +2.85 and −2.58 GPa, which is a bulk modulus of 136 GPa. Each 1% of volume changes a by 0.33% and c by 0.33%.", "The r²SCAN+U gap changes by −36 meV when squeezed and by +35 meV when stretched, so dE/d ln V is 1.78 eV and dE/dP is −13.1 meV per GPa.", "The least direct gap is given no slope, since the cell folds the bands of a smaller one.", "The integral of the spin density's size, which is 0.36 μB per atom, changes by −1.01% when squeezed and by +0.98% when stretched, so d ln m/d ln V is 0.50.", "The remaining notes are on the crystal's structure and ground state.", "The crystal's structure is within 0.1 Å of space group I4/mmm.", "The crystal's relaxation began in space group I4/mmm with 28 atoms in the primitive cell, and didn't keep that symmetry.", "The crystal has moments on Ru, which has no U, and in our tests on such compounds the gap in r²SCAN+U was typically a third of HSE06's.", "The ground state leaves out spin–orbit coupling, which is strong on Ru, and can change or remove the moments, and with them the order and any gap."]}, "run_times": {"this_property": ["r²SCAN+U relaxation in a fixed cell, 6 runs (28 atoms, 100 k-points, spin-polarised): from 52 s (1 step) to 1.8 min (5 steps) on 16 vCPUs (AMD EPYC), summing to 7.9 min.", "r²SCAN+U single point with band energies, 3 runs (28 atoms, 100 k-points, spin-polarised): from 51 s (bands at 28 k-points) to 56 s (bands at 30 k-points) on 16 vCPUs (AMD EPYC), summing to 2.7 min.", "Together these used 2.8 vCPU-hours."]}}